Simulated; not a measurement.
{"formula": "Sr2Bi2O7", "space_group": "Imma", "property": "large polarons", "method": {"name": "r²SCAN, by Fröhlich's model and Feynman's solution of it, from the band masses, the Born charges and the vibrations at Γ", "program": "dft", "known_error": "In our tests on six simple semiconductors and halides, the electrons' coupling lay within 20% of the value that follows from measurements in five (listed by Devreese, arXiv:cond-mat/0004497) and was half of it in CuCl (whose measured phonon we took from memory), and holes, edges of d or f bands and compounds of Pb, Bi or Po weren't tested."}, "notes": ["Spin–orbit coupling is left out. Where the edge is made of the p, d or f levels of Bi, it can change a mass severalfold, and the other values change with the mass.", "Masses are in electron masses, at the polar phonons' energy from each band edge, and α is the Fröhlich coupling. The model leaves out short-range forces, which can trap a carrier whatever its α.", "Here k is in the reciprocal vectors of the cell that is given."], "caution": "Some of these results are doubtful; see the notes after them.", "values": {"electron_frohlich_coupling": 1.49, "electron_polaron_binding_meV": 70, "electron_polaron_mass_m_e": 0.4, "hole_frohlich_coupling": null, "hole_polaron_binding_meV": null, "hole_polaron_mass_m_e": null, "mean_longitudinal_polar_phonon_meV": 46}, "structure": {"cell": {"a": 7.813, "b": 10.811, "c": 7.893}, "sites": [["Sr", "4a", 0, 0, 0], ["Sr", "4c", 0.25, 0.25, 0.25], ["Bi", "4b", 0, 0, 0.5], ["Bi", "4d", 0.25, 0.25, 0.75], ["O", "4e", 0, 0.25, 0.8527], ["O", "8h", 0, 0.0948, 0.2746], ["O", "16j", 0.2114, 0.1186, 0.5599]], "relaxed_in": "r²SCAN", "starting_structure": "a guess, made by putting other elements into another crystal's structure, and relaxing or resizing it with learned potentials"}, "ground_state": {"method": "r²SCAN", "program": "dft", "energy_above_hull_meV_per_atom": 0, "magnetic_order": "none"}, "notes_on_the_results": {"notes": ["ε∞ is 4.89 and ε₀ is 18.6, and 1/ε∞ − 1/ε₀, as a mean over directions, is 0.150. The longitudinal polar modes that screen most lie between 19 and 80 meV. One mean stands for them only roughly.", "Electrons, at Γ: the conductivity mass is 0.30, and α uses ⟨√m⟩² = 0.30. Summed over the polar modes, α is 1.49, and with a mean phonon of 46 meV the length √(ħ/2mω) is 16.5 Å. The polaron is bound by 69.9 meV, and its mass is 0.40.", "Holes, at the zone-boundary point k = (0.5, 0, 0.5): the conductivity mass is 2.2, and α uses ⟨√m⟩² = 2.8. Summed over the polar modes, α is 4.42, and with a mean phonon of 47 meV the length √(ħ/2mω) is 5.3 Å. The polaron is bound by 223 meV, and its mass is 13. With the band's anisotropy, the coupling is taken to add to the polaron's mass as α = 5.75 would in a round band. By direction and band, the masses run from about 1.3 to 13 or more, so one mass stands for them only roughly. The polaron's mass is unsure, since at so strong a coupling it rises steeply with any error in α, and the carrier may trap itself. None of these numbers for the holes counts as a value, since in r²SCAN another valley, or a flat stretch of the band, lies within 0.05 eV of their edge, and the model leaves that out.", "With so narrow a calculated gap, ε∞ and a light band's mass can be far off, and the polarons' values with them.", "The remaining notes are on the crystal's structure and ground state.", "At its size, the gap in r²SCAN is typically 20 to 40% too narrow, by our tests, and can be under half the real one."]}, "run_times": {"this_property": ["r²SCAN DFPT Γ-point phonons, permittivity and Born charges with their ground state (22 atoms, 4×4×4 k-mesh, 6×6×6 k-mesh for the field's response in a reduced basis): 18 min on 16 vCPUs (AMD EPYC).", "r²SCAN single point with band energies, 4 runs (22 atoms, 4×4×4 k-mesh): from 7 s (bands at 19 k-points) to 44 s (bands at 105 k-points) on 16 vCPUs, summing to 85 s.", "r²SCAN single point with band energies (22 atoms, 4×4×4 k-mesh, bands at 11 k-points): 30 s on 4 vCPUs (AMD EPYC).", "Together these used 5.3 vCPU-hours."]}}